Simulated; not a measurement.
{"formula": "ScMg2Ni", "space_group": "Cmcm", "property": "plasma frequency and Fermi velocity", "method": {"name": "r²SCAN", "program": "The DFT code and BoltzTraP2 26.3.1", "known_error": "In our tests on 28 metals, its plasma frequencies missed the measured ones by 13% in the median and were mostly too high, most of all in the magnets Fe and FeSn, at 1.7 and 2.6 times the measured."}, "notes": ["BoltzTraP2 interpolated the bands from 1572 irreducible k-points. The sums over the Fermi surface are at 300 K, without spin–orbit coupling. The plasma frequency is Drude's, unscreened. All electrons are taken to have one mean free path λ, which isn't calculated. Correlations that make electrons heavier are left out."], "caution": "The crystal's structure or ground state is in some doubt; see the notes after the results.", "values": {"plasma_frequency_eV": 4.27, "rms_fermi_velocity_1e5_m_per_s": 4.44, "resistivity_times_mean_free_path_1e-16_ohm_m2": 12.7, "lowest_plasma_frequency_eV": 3.93, "highest_plasma_frequency_eV": 4.79, "resistivity_times_mean_free_path_along_best_axis_1e-16_ohm_m2": 10.4, "resistivity_times_mean_free_path_along_worst_axis_1e-16_ohm_m2": 14.7}, "structure": {"cell": {"a": 3.502, "b": 10.128, "c": 8.562}, "sites": [["Sc", "4c", 0, 0.0732, 0.25], ["Mg", "8f", 0, 0.3566, 0.0561], ["Ni", "4c", 0, 0.7528, 0.25]], "relaxed_in": "r²SCAN", "starting_structure": "a guess, made by putting other elements into a known structure and scaling its cell"}, "ground_state": {"method": "r²SCAN", "program": "dft", "energy_above_hull_meV_per_atom": 66, "magnetic_order": "none"}, "notes_on_the_results": {"notes": ["The plasma frequency is 4.79 eV along c, 4.05 along a and 3.93 along b, with a root mean square of 4.27. On their own k-mesh, these sums have 0.67 states per eV and atom at the Fermi level.", "The resistivity times λ is 10.4 × 10⁻¹⁶ Ω m² along c, 13.8 along a and 14.7 along b, with a harmonic mean of 12.7.", "The remaining notes are on the crystal's structure and ground state.", "Another structure of this formula, one from Alexandria in space group I4/mmm, lies 18 meV per atom below the crystal."]}, "run_times": {"this_property": ["r²SCAN single point with band energies (8 atoms, 288 k-points, bands at 120 k-points): 29 s on 4 vCPUs (Intel Xeon).", "r²SCAN single point with band energies, 6 runs (8 atoms, 288 k-points): from 7 s (bands at 258 k-points) to 29 s (bands at 1,572 k-points) on 16 vCPUs, summing to 99 s.", "BoltzTraP2, band interpolation and Boltzmann transport, 4 runs (8 atoms, 6 bands): from 5 s (120 irreducible k-points) to 17 s (1,572 irreducible k-points) on 4 vCPUs (AMD EPYC), summing to 33 s.", "Together these used 31 vCPU-minutes."]}}